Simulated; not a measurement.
{"formula": "Hf2Al6Si", "space_group": "C2/m", "property": "relaxed structure and formation energy", "method": {"name": "r²SCAN", "program": "dft", "known_error": "On alloys and other crystals with few anions or none in our tests, it missed measured formation enthalpies by 0.05 eV per atom and volumes by 1.5% on average. Its competing phases and elements may have used any of our builds. Put on one zero, their energies agreed within 0.13 meV per atom in nine of ten, but about one magnetic run in fifty ended in another state."}, "notes": ["A learned potential took the relaxation's first steps, and DFT finished it. No distortion of lower symmetry was looked for, except any that an order of spins or orbitals brings, so the crystal may be unstable against one.", "The values with spin–orbit coupling rest on a further run, with no atom moved. All the others leave it out.", "The hull is built from a list of measured and predicted phases of these elements, in the same method. Most of those were relaxed by a learned potential and then loosely by DFT, which in a few left the potential's cell as it was.", "In our tests the cohesive energies of 22 transition metals missed by 0.4 eV per atom on average, and a compound carries its elements' errors in proportion.", "The states at the Fermi level are averaged over about 0.1 eV.", "A label such as Al1 counts that element's sites, in the structure's order.", "The formation energy is relative to hcp Hf, fcc Al and diamond Si.", "Our list of phases has no other structure of this formula, so none was compared."], "structure": {"cell": {"a": 13.148, "b": 3.91, "c": 6.354, "beta": 111.53}, "sites": [["Hf", "4i", 0.4477, 0, 0.7022], ["Al", "4i", 0.1058, 0, 0.6604], ["Al", "4i", 0.2241, 0, 0.3481], ["Al", "4i", 0.3243, 0, 0.997], ["Si", "2a", 0, 0, 0]], "relaxed_in": "r²SCAN", "before_relaxation": {"source": "a calculated one from the Alexandria database", "space_group": "C2/m", "cell": {"a": 13.273, "b": 3.938, "c": 6.39, "beta": 111.75}, "sites": [["Hf", "4i", 0.4473, 0, 0.7016], ["Al", "4i", 0.1052, 0, 0.6612], ["Al", "4i", 0.2239, 0, 0.3481], ["Al", "4i", 0.3239, 0, 0.9955], ["Si", "2a", 0, 0, 0]]}}, "values": {"formation_energy_eV_per_atom": -0.291, "energy_above_hull_meV_per_atom": 99, "cohesive_energy_eV_per_atom": 4.62, "band_gap_eV": 0.0, "states_at_fermi_level_per_eV_per_atom": 0.41, "unenhanced_sommerfeld_coefficient_mJ_per_K2_per_mol_of_atoms": 0.96, "density_g_per_cm3": 5.98, "volume_Å3_per_atom": 16.88, "magnetic_order": "none", "formation_energy_with_spin_orbit_eV_per_atom": -0.291, "band_gap_with_spin_orbit_eV": 0.0, "states_at_fermi_level_with_spin_orbit_per_eV_per_atom": 0.41, "dimensions_of_bonding": 3, "is_polar": false, "nearest_neighbours_Å": {"Hf–Si": 2.63, "Al–Al": 2.65}, "neighbours": {"Hf": "2 Si at 2.63 Å (96° apart), 9 Al at 2.89 to 2.97 Å and 1 Hf at 3.33 Å", "Al1": "7 Al at 2.78 to 2.99 Å, 4 Hf (2 at 2.90 and 2 at 2.93 Å) and 1 Si at 2.97 Å [cuboctahedron]", "Al2": "8 Al at 2.65 to 2.99 Å, 3 Hf (2 at 2.92 and 1 at 2.97 Å) and 1 Si at 2.97 Å [cuboctahedron]", "Al3": "8 Al at 2.77 to 2.98 Å, 2 Hf at 2.89 and 2.90 Å and 2 Si at 3.02 Å [cuboctahedron]", "Si": "4 Hf at 2.63 Å and 8 Al (4 at 2.97 and 4 at 3.02 Å) [cuboctahedron]"}, "shortest_distances_of_other_pairs_Å": {"Si–Si": 3.91}, "lowest_mixture_of_other_formulas": [{"formula": "HfAl3", "space_group": "I4/mmm", "share_of_atoms": 0.889, "formation_energy_eV_per_atom": -0.439, "structure_is_from": "the Materials Project"}, {"formula": "Si", "share_of_atoms": 0.111}], "energy_above_that_mixture_meV_per_atom": 99}, "notes_on_the_results": {"notes": ["No lower state came from starting with parallel or opposed spins."]}, "run_times": {"relaxation_and_ground_state": ["The learned potential PET-MAD, first guess at the structure, which DFT may not use (9 atoms): 15 s on 4 vCPUs (AMD EPYC).", "r²SCAN single point, 6 runs (9 atoms): from 12 s (225 k-points, light settings) to 20 s (72 k-points, spin-polarised) on 4 vCPUs (Intel Xeon), summing to 92 s.", "r²SCAN single point, 8 runs: from 6 s (9 atoms, 225 k-points, spin-polarised, light settings) to 20 s (18 atoms, 144 k-points, spin-polarised, light settings) on 16 vCPUs, summing to 86 s.", "r²SCAN relaxation, 2 runs (9 atoms, 6 steps): 9 s (270 k-points) and 18 s (648 k-points) on 16 vCPUs (Intel Xeon).", "r²SCAN single point with band energies (9 atoms, 300 k-points, bands at 414 k-points): 7 s on 16 vCPUs (AMD EPYC).", "r²SCAN single point with density of states (9 atoms, 135 k-points, 1,080-point k-mesh for the density of states): 16 s on 16 vCPUs (Intel Xeon).", "r²SCAN+SOC single point with density of states (9 atoms, 135 k-points, 1,080-point k-mesh for the density of states): 23 s on 16 vCPUs (Intel Xeon).", "Together these used 50 vCPU-minutes."]}}